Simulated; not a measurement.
{"formula": "C13H14ClN3O2", "space_group": "P2_1", "property": "relaxed structure and formation energy", "method": {"name": "r²SCAN+rVV10", "program": "dft", "known_error": "On molecular and organic crystals with hydrogen in our tests, none with a Hubbard U, it put 14 formation energies 0.1 eV per atom below their measured enthalpies, and made volumes 5% too small, on average. Its competing phases and elements may have used any of our builds. Put on one zero, their energies agreed within 0.13 meV per atom in nine of ten, but about one magnetic run in fifty ended in another state."}, "notes": ["The hull is built from a list of measured and predicted phases of these elements, in the same method. Most of those were relaxed by a learned potential and then loosely by DFT, which in a few left the potential's cell as it was.", "The formation energy leaves out zero-point energy, which matters with so much hydrogen.", "The cohesive energy is relative to free atoms, and not to free molecules.", "An organic compound can lie far above the hull and still keep, since its bonds change only over high barriers.", "The groups are judged by their atoms' distances, and leave out bonds to metals.", "A label such as C1 counts that element's sites, in the structure's order.", "The formation energy is relative to graphite, H₂ molecules, O₂ molecules, N₂ molecules and Cl₂ molecules.", "Our list of phases has no other structure of this formula, so none was compared.", "In a crystal of molecules, the gap in r²SCAN+rVV10 was typically 35 to 45% narrower than by G₀W₀ in our tests."], "structure": {"cell": {"a": 4.733, "b": 13.497, "c": 10.052, "beta": 98.21}, "sites": [["C", "2a", 0.0089, 0, 0.3859], ["C", "2a", 0.0213, 0.7499, 0.8958], ["C", "2a", 0.0359, 0.8531, 0.8322], ["C", "2a", 0.0547, 0.8305, 0.127], ["C", "2a", 0.0929, 0.3401, 0.7471], ["C", "2a", 0.0805, 0.9022, 0.3589], ["C", "2a", 0.0982, 0.2583, 0.9745], ["C", "2a", 0.0908, 0.932, 0.0604], ["C", "2a", 0.1688, 0.0544, 0.4885], ["C", "2a", 0.2136, 0.9232, 0.9289], ["C", "2a", 0.3197, 0.8605, 0.4346], ["C", "2a", 0.4051, 0.0094, 0.5614], ["C", "2a", 0.4849, 0.9132, 0.5355], ["H", "2a", 0.1181, 0.4685, 0.9583], ["H", "2a", 0.1099, 0.1983, 0.17], ["H", "2a", 0.1117, 0.1296, 0.5119], ["H", "2a", 0.1241, 0.8466, 0.7378], ["H", "2a", 0.1806, 0.3827, 0.1921], ["H", "2a", 0.2383, 0.7201, 0.9189], ["H", "2a", 0.242, 0.2073, 0.7574], ["H", "2a", 0.2271, 0.9788, 0.1317], ["H", "2a", 0.2235, 0.9966, 0.8837], ["H", "2a", 0.2686, 0.7985, 0.1565], ["H", "2a", 0.3015, 0.3755, 0.7766], ["H", "2a", 0.3778, 0.785, 0.4141], ["H", "2a", 0.3275, 0.3802, 0.4078], ["H", "2a", 0.4332, 0.8955, 0.949], ["O", "2a", 0.1287, 0.246, 0.6878], ["O", "2a", 0.3076, 0.211, 0.9528], ["N", "2a", 0.2321, 0.5397, 0.6959], ["N", "2a", 0.3182, 0.6225, 0.6722], ["N", "2a", 0.425, 0.6971, 0.6641], ["Cl", "2a", 0.3851, 0.5763, 0.3131]], "relaxed_in": "r²SCAN+rVV10", "before_relaxation": {"source": "a measured one from the Crystallography Open Database", "space_group": "P2_1", "cell": {"a": 4.938, "b": 13.8, "c": 10.237, "beta": 99.43}, "sites": [["C", "2a", 0.0089, 0, 0.3885], ["C", "2a", 0.0235, 0.759, 0.9042], ["C", "2a", 0.0464, 0.8592, 0.846], ["C", "2a", 0.0582, 0.8344, 0.134], ["C", "2a", 0.0802, 0.343, 0.7435], ["C", "2a", 0.0846, 0.9047, 0.3629], ["C", "2a", 0.0922, 0.2661, 0.9692], ["C", "2a", 0.0956, 0.9344, 0.0704], ["C", "2a", 0.158, 0.0538, 0.4899], ["C", "2a", 0.2176, 0.926, 0.9442], ["C", "2a", 0.3156, 0.866, 0.4387], ["C", "2a", 0.3874, 0.0113, 0.5629], ["C", "2a", 0.4689, 0.9194, 0.5392], ["H", "2a", 0.0813, 0.4664, 0.9494], ["H", "2a", 0.0949, 0.2188, 0.1586], ["H", "2a", 0.1054, 0.1164, 0.5082], ["H", "2a", 0.1297, 0.8541, 0.7668], ["H", "2a", 0.1358, 0.3864, 0.179], ["H", "2a", 0.2035, 0.729, 0.9216], ["H", "2a", 0.2116, 0.2164, 0.7369], ["H", "2a", 0.2147, 0.9743, 0.1333], ["H", "2a", 0.2261, 0.9896, 0.905], ["H", "2a", 0.2418, 0.8074, 0.1629], ["H", "2a", 0.2626, 0.3718, 0.7691], ["H", "2a", 0.3692, 0.8032, 0.4222], ["H", "2a", 0.375, 0.3929, 0.4102], ["H", "2a", 0.4033, 0.9009, 0.965], ["O", "2a", 0.1085, 0.2503, 0.6851], ["O", "2a", 0.2932, 0.2209, 0.9504], ["N", "2a", 0.2295, 0.5362, 0.695], ["N", "2a", 0.3094, 0.6183, 0.6704], ["N", "2a", 0.4079, 0.6904, 0.6618], ["Cl", "2a", 0.4155, 0.5791, 0.3119]]}}, "values": {"formation_energy_eV_per_atom": -0.114, "energy_above_hull_meV_per_atom": 301, "cohesive_energy_eV_per_atom": 4.79, "band_gap_eV": 3.55, "gap_is_direct": false, "least_direct_gap_eV": 3.57, "density_g_per_cm3": 1.46, "volume_Å3_per_atom": 9.63, "magnetic_order": "none", "covalent_groups_of_non_metals_per_formula_unit": {"C13H14ClN3O2": 1}, "dimensions_of_bonding": 0, "is_polar": true, "nearest_neighbours_Å": {"H–O": 0.97, "C–H": 1.08, "N–N": 1.13, "C–O": 1.22, "C–C": 1.39, "C–Cl": 1.74}, "neighbours": {"C1": "2 C at 1.40 Å and 1 N at 1.41 Å", "C2, C3, C8 and C10": "2 H at 1.09 to 1.10 Å (107 to 109° apart) and 2 C at 1.50 to 1.54 Å (C–C–C 110 to 113°)", "C4": "1 H at 1.10 Å and 3 C (1 at 1.52 and 2 at 1.54 Å)", "C5": "1 H at 1.10 Å, 1 O at 1.42 Å and 2 C at 1.50 and 1.54 Å", "C6": "3 C (1 at 1.39, 1 at 1.40 and 1 at 1.50 Å)", "C7": "1 O at 1.22 Å and 2 C at 1.50 and 1.52 Å", "C9, C11 and C13": "1 H at 1.08 Å and 2 C at 1.39 to 1.40 Å (C–C–C 118 to 122°)", "C12": "2 C at 1.39 Å (122° apart) and 1 Cl at 1.74 Å", "H1, H2, H3, H4, H5, H6, H8, H9, H10, H11, H12, H13 and H14": "1 C at 1.08 to 1.10 Å", "H7": "1 O at 0.97 Å, facing 1 O at 1.95 Å (O–H···O 135°)", "O1": "1 H at 0.97 Å and 1 C at 1.42 Å", "O2": "1 C at 1.22 Å", "N1": "1 N at 1.22 Å and 1 C at 1.41 Å (N–N–C 120°)", "N2": "2 N at 1.13 and 1.22 Å (171° apart)", "N3": "1 N at 1.13 Å", "Cl": "1 C at 1.74 Å"}, "lowest_mixture_of_other_formulas": [{"formula": "NH3·H2O", "space_group": "Pbca", "share_of_atoms": 0.424, "formation_energy_eV_per_atom": -0.675}, {"formula": "C", "share_of_atoms": 0.394}, {"formula": "NH4Cl", "space_group": "P-43m", "share_of_atoms": 0.182, "formation_energy_eV_per_atom": -0.706, "structure_is_from": "the Materials Project"}], "energy_above_that_mixture_meV_per_atom": 301}, "measured": ["Measured at 298 K: a = 4.938 Å, b = 13.800 Å, c = 10.237 Å and β = 99.43° (Ramachary and Shruthi, The Journal of organic chemistry, 2016; COD 4031868). The relaxed volume is 7.7% smaller. In the measured cell, the relaxed fractional coordinates put every atom but H within 0.16 Å of its measured place, and every H within 0.31 Å. A measured place of H is often rough, above all where it was found with X-rays, which hardly see H and put it too near the atom that it is bonded to."], "notes_on_the_results": {"notes": ["DFT reaches this structure both by itself and after a learned potential has taken the relaxation's first steps. No distortion of lower symmetry was looked for, except any that an order of spins or orbitals brings, so the crystal may be unstable against one.", "Its volume ends 8% smaller than in the measured structure from which it began. The calculation leaves out thermal and zero-point expansion.", "The strongest bonds, judged by their lengths, form separate C₁₃H₁₄O₂N₃Cl groups, and the shortest contact between those is H–H at 2.18 Å. Between atoms other than H it is C–N at 3.18 Å.", "No moments survive from a start with parallel spins.", "The band gap is indirect, from the zone-boundary point k = (0.5, 0, 0) to a point near k = (0.26, 0, 0.12). The least direct gap lies at the zone-boundary point k = (0.5, 0, 0). Here k is in the reciprocal axes of the conventional cell."]}, "run_times": {"relaxation_and_ground_state": ["The learned potential PET-MAD, first guess at the structure, which DFT may not use (66 atoms): 33 s on 4 vCPUs (Intel Xeon).", "r²SCAN+rVV10 single point, 2 runs (66 atoms, 20 k-points, spin-polarised): 19 to 24 s each on 16 vCPUs (AMD EPYC).", "r²SCAN+rVV10 relaxation, 4 runs (66 atoms): from 14 s (20 k-points, 2 steps) to 52 s (20 k-points, 17 steps) on 16 vCPUs, summing to 2.3 min.", "r²SCAN+rVV10 single point with band energies, 3 runs (66 atoms, 20 k-points): from 15 s (bands at 10 k-points) to 37 s (bands at 58 k-points) on 16 vCPUs (AMD EPYC), summing to 74 s.", "Together these used 70 vCPU-minutes."]}}